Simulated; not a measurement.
{"material": "amorphous Ge₃₉Se₅₄Te₇", "family": "selector and phase-change alloys", "design": {"base": "Se", "second": "Te", "second_percent": 7, "third": "Ge", "third_percent": 39, "fourth": null, "fourth_percent": 0}, "nominal_atomic_percent": {"Ge": 39.0, "Se": 54.0, "Te": 7.0}, "method": "One cell of this glass, which learned potentials quenched from the melt and DFT then relaxed. One cell's values scatter about the glass's. The melts were cooled under a load, which was chosen to bring six trial glasses near their measured densities. So fast a quench leaves more disorder than a real glass has, and the composition may really crystallise or unmix. VASP then calculated the cells in r²SCAN+rVV10 at one k-point, without spin. A learned potential proposes how the ions follow a strain or a field, and directions in which it slides are pinned. That can leave one cell's modulus a fifth too high. The moduli are Voigt's averages, an upper bound. Neighbours are counted within 0.4 Å of the sum of their covalent radii but not across four-membered rings, and their means are over the atoms. The mean bond length averages each kind of bond's median. The formation energy is from the elements' crystals and molecules, with no correction. The electrons' responses are plain r²SCAN's. The spectrum is of independent electrons on a finer mesh, with the empty bands raised by HSE06's shift. Tauc's line is fitted where α is 100,000 to 400,000 per cm. The index is at 1550 nm, from that spectrum alone. The index leaves out the defects' absorption, below the Tauc gap or under 0.25 eV in r²SCAN. A nearly gapless cell's index can be a fifth from the others'.", "check_against_measurements": {"summary": "Against measurements on chalcogenide films and glasses, this method's mean error, and its root-mean-square error in a change, were: density 3% low and 4% (32 cases, and 1 with no value); Young's modulus 14% low and 20% (32 cases); index 7% high and 11% (18 cases); dielectric constant κ 4% high and 24% (8 cases, and 2 with no value); Tauc gap 22% low and 29% (27 cases). Over amorphous materials of all sorts, they were 1% high and 2% for 50 bond lengths, and 1% high and 13% for 53 coordination numbers. Between like materials the Tauc gap did no better than predicting no change. There were too few cases to judge dielectric constant κ. No formation energy or thermal conductivity was compared.", "properties": {"density": {"bar": "met", "least_change_taken_as_resolved": "10%"}, "Young's modulus": {"bar": "missed, with an error in a change of 20%, against a bar of 13% and 44% for predicting no change", "least_change_taken_as_resolved": "22%"}, "refractive index": {"bar": "missed, with an error in a change of 11%, against a bar of 3.5% and 22% for predicting no change", "least_change_taken_as_resolved": "13%"}, "mean bond length": {"bar": "missed, with an error in a change of 2.7% among films, against a bar of 2% and 22% for predicting no change", "least_change_taken_as_resolved": "4%"}, "mean coordination number": {"bar": "missed, with an error in a change of 13% (15% among films), against a bar of 10% and 69% for predicting no change", "least_change_taken_as_resolved": "17%"}}, "failed": {"Tauc gap, between like materials": "an error in a change of 29%, against a bar of 9% and 24% for predicting no change"}}, "atoms_in_the_cell": {"Ge": 39, "Se": 54, "Te": 7}, "density_g_per_cm3": 4.376, "youngs_modulus_gpa": 19.445, "mean_coordination": 2.78, "mean_bond_length_angstrom": 2.434, "formation_energy_ev_per_atom": -0.147, "static_dielectric_constant": 12.657, "refractive_index": 2.846, "tauc_gap_ev": 0.981, "bulk_modulus_gpa": 13.939, "shear_modulus_gpa": 7.671, "electronic_dielectric_constant": 7.637, "hse06_gap_between_levels_at_gamma_ev": 1.106, "failures": [], "structure_from_the_learned_potential": {"cubic_cell_side_angstrom": 14.316, "positions_angstrom": {"Ge": [[1.781, 0.909, 13.33], [11.311, 5.507, 1.813], [8.752, 4.659, 10.295], [8.691, 11.272, 13.891], [13.818, 7.341, 1.93], [5.036, 8.06, 3.228], [8.539, 7.77, 8.348], [9.562, 8.491, 1.424], [4.151, 13.065, 7.482], [4.566, 0.617, 4.632], [13.262, 10.185, 10.736], [11.677, 0.213, 4.306], [14.002, 4.555, 6.514], [3.433, 3.813, 14.289], [4.304, 7.089, 0.427], [11.855, 0.822, 12.15], [13.349, 1.559, 9.112], [3.759, 7.344, 11.775], [10.722, 3.463, 7.369], [13.594, 11.668, 3.577], [10.659, 12.11, 1.958], [4.435, 13.908, 1.219], [5.739, 2.989, 10.641], [1.647, 7.557, 4.775], [7.054, 11.14, 8.471], [5.344, 1.985, 8.323], [10.67, 11.936, 5.967], [13.709, 12.72, 11.038], [7.428, 8.732, 5.741], [3.514, 11.014, 10.374], [13.69, 8.16, 7.592], [11.738, 2.703, 4.131], [2.454, 2.034, 7.222], [9.806, 11.422, 10.469], [11.74, 8.948, 14.206], [2.948, 11.498, 13.817], [1.476, 8.428, 9.109], [4.921, 2.061, 1.153], [8.471, 2.452, 13.26]], "Se": [[11.329, 10.555, 3.606], [12.681, 2.766, 11.052], [9.854, 3.683, 5.179], [11.417, 13.586, 10.424], [11.533, 8.93, 11.772], [9.398, 4.537, 12.555], [8.362, 12.475, 1.639], [11.874, 1.397, 7.286], [8.067, 9.025, 13.852], [12.937, 6.052, 0.132], [4.636, 9.592, 11.88], [5.691, 6.488, 12.915], [0.712, 3.253, 8.411], [10.238, 0.914, 13.817], [4.99, 5.852, 2.324], [3.077, 6.652, 9.64], [10.042, 6.556, 9.715], [12.123, 6.928, 3.551], [13.97, 3.498, 4.448], [6.459, 5.184, 10.065], [0.176, 9.272, 5.461], [8.084, 12.405, 11.953], [1.641, 5.902, 6.511], [13.064, 13.157, 5.695], [11.151, 11.44, 14.012], [13.684, 13.95, 13.181], [1.546, 6.444, 2.691], [11.414, 3.124, 1.847], [4.823, 2.669, 3.516], [3.355, 0.699, 9.006], [7.255, 8.928, 3.422], [9.509, 13.803, 4.721], [12.42, 13.747, 2.14], [4.266, 9.274, 1.377], [2.244, 6.854, 13.564], [9.657, 8.885, 6.561], [1.23, 2.879, 0.352], [2.228, 12.576, 11.594], [12.763, 10.323, 8.435], [6.083, 0.344, 6.572], [5.416, 12.466, 9.693], [2.058, 13.548, 1.009], [6.111, 10.651, 6.384], [0.338, 13.919, 9.141], [9.122, 6.096, 1.309], [0.871, 8.996, 11.351], [2.704, 10.377, 8.291], [9.117, 2.752, 8.953], [12.128, 5.398, 7.707], [7.666, 9.345, 9.919], [4.191, 3.632, 7.018], [7.23, 1.39, 11.546], [3.819, 8.444, 5.228], [5.224, 12.574, 13.791]], "Te": [[14.119, 9.674, 0.884], [8.862, 12.927, 8.351], [7.484, 2.519, 1.324], [2.036, 0.366, 5.306], [6.642, 6.616, 7.027], [5.186, 12.751, 3.449], [3.386, 3.171, 11.669]]}}, "structure_relaxed_by_dft": {"cubic_cell_side_angstrom": 14.474, "positions_angstrom": {"Ge": [[1.763, 0.981, 13.226], [11.412, 5.625, 1.979], [8.815, 4.821, 10.516], [8.77, 11.363, 13.89], [13.895, 7.528, 2.107], [5.102, 8.114, 3.267], [8.768, 7.848, 8.44], [9.624, 8.606, 1.37], [4.051, 13.266, 7.554], [4.452, 0.254, 4.541], [13.527, 10.375, 10.812], [11.449, 0.3, 4.467], [14.324, 4.629, 6.732], [3.412, 3.735, 0.189], [4.284, 7.094, 0.489], [12.022, 0.848, 12.226], [13.716, 1.676, 9.259], [3.796, 7.328, 11.974], [11.016, 3.64, 7.721], [13.329, 11.924, 3.776], [10.548, 12.31, 1.942], [4.496, 13.847, 0.988], [5.594, 3.18, 10.619], [1.732, 7.624, 4.897], [7.218, 11.362, 8.427], [5.934, 2.023, 8.333], [9.95, 12.234, 5.918], [13.875, 12.9, 11.11], [7.619, 8.704, 5.799], [3.718, 10.978, 10.352], [13.986, 8.183, 7.749], [11.83, 2.805, 4.407], [2.806, 2.09, 7.399], [10.0, 11.575, 10.398], [11.833, 9.195, 14.386], [3.075, 11.48, 13.732], [1.588, 8.445, 9.257], [4.977, 1.834, 1.052], [8.515, 2.555, 13.357]], "Se": [[11.123, 10.717, 3.554], [12.977, 2.799, 11.216], [10.061, 3.872, 5.539], [11.65, 13.767, 10.454], [11.671, 9.352, 11.896], [9.378, 4.714, 12.8], [8.251, 12.547, 1.453], [12.152, 1.549, 7.498], [8.217, 9.084, 13.857], [13.082, 6.163, 0.33], [4.814, 9.525, 11.87], [5.696, 6.449, 13.163], [0.963, 3.328, 8.564], [10.384, 1.075, 13.876], [4.892, 5.881, 2.442], [3.039, 6.578, 9.869], [10.198, 6.679, 9.915], [12.191, 7.068, 3.725], [14.086, 3.579, 4.652], [6.567, 5.45, 10.241], [0.23, 9.29, 5.592], [8.305, 12.542, 11.935], [1.856, 5.908, 6.58], [12.448, 13.194, 5.98], [11.213, 11.656, 14.202], [13.816, 14.07, 13.273], [1.487, 6.596, 2.782], [11.453, 3.231, 2.104], [4.831, 2.302, 3.444], [3.775, 0.816, 9.158], [7.353, 8.903, 3.459], [9.189, 14.293, 4.607], [12.311, 13.957, 2.309], [4.427, 9.317, 1.351], [2.227, 7.005, 13.765], [9.908, 8.704, 6.54], [1.208, 2.688, 0.398], [2.406, 12.561, 11.512], [12.95, 10.317, 8.527], [5.96, 14.377, 6.353], [5.517, 12.508, 9.689], [2.127, 13.575, 0.566], [6.666, 10.885, 6.192], [0.585, 14.22, 9.467], [9.238, 6.174, 1.358], [0.881, 9.081, 11.481], [2.89, 10.253, 8.301], [9.362, 2.882, 9.259], [12.505, 5.576, 7.952], [7.952, 9.604, 9.889], [4.498, 3.611, 6.976], [7.226, 1.64, 11.622], [3.914, 8.562, 5.282], [5.398, 12.524, 13.744]], "Te": [[14.174, 9.875, 1.04], [8.898, 13.318, 8.458], [7.565, 2.383, 1.273], [1.994, 0.456, 5.571], [6.693, 6.769, 7.315], [4.656, 12.545, 3.257], [3.394, 3.433, 11.992]]}}, "run_times": ["melt and quench on a learned NEP in LAMMPS, and an anneal on PET-MAD-S 1.6, 6 runs (100 atoms): 1,103 to 1,274 s each on 4 vCPUs (AMD EPYC).", "r²SCAN+rVV10 relaxation in VASP, 6 runs (100 atoms): 389 to 952 s each on 16 vCPUs (AMD EPYC).", "r²SCAN response to a field in VASP, 4 runs (100 atoms): 1,016 to 2,211 s each on 16 vCPUs (AMD EPYC, Intel Xeon).", "r²SCAN+rVV10 force constants in VASP, 4 runs (100 atoms): 335 to 725 s each on 16 vCPUs (AMD EPYC, Intel Xeon).", "r²SCAN+rVV10 elastic constants in VASP, 6 runs (100 atoms): 600 to 1,143 s each on 16 vCPUs (AMD EPYC, Intel Xeon).", "HSE06 levels in VASP, 4 runs (100 atoms): 143 to 205 s each on 16 vCPUs (AMD EPYC, Intel Xeon).", "r²SCAN optical spectrum in VASP, 4 runs (100 atoms): 346 to 414 s each on 16 vCPUs (AMD EPYC, Intel Xeon)."]}